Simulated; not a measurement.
{"formula": "Sr2SeS", "space_group": "P4/mmm", "property": "Seebeck coefficient against doping and temperature", "of": {"carriers": "holes"}, "method": {"name": "Boltzmann equation at a constant relaxation time, on HSE06's bands with spin–orbit coupling, as our own script fitted them to its levels and r²SCAN's", "program": "The DFT code and BoltzTraP2 26.3.1", "known_error": "In our only tests with gaps over 1 eV in r²SCAN, on three oxides and TiCoSb, whose gaps reach 2.2 eV, it fell short of all 14 measured coefficients, typically by a third."}, "notes": ["BoltzTraP2 interpolated the bands from 162 k-points that symmetry leaves distinct, and misses further points near the edges by about 1 meV.", "Each mass is that of one parabolic band with as many holes and the same conductivity or Seebeck coefficient.", "The values without an axis are for grains of all orientations side by side.", "While one sign of carrier conducts, the coefficient depends on how the relaxation time changes with energy, and not on its length. The second set of values has scattering in proportion to the density of states, which in doped crystals missed measurements by more, nearly always falling short, and sometimes had the wrong sign.", "Doping only moves the Fermi level in the static crystal's bands, which is crude at 10²¹ per cm³. Phonon drag and polarons are left out, and whether the crystal can be so doped or so heated isn't calculated.", "The remaining notes are on the crystal's structure and ground state.", "The gap in r²SCAN+rVV10 is typically 20 to 30% too narrow, by our tests."], "caution": "Some of these results are doubtful; see the notes after them.", "values": {"net_doping_per_cm3": [1e+18, 1e+19, 1e+20, 1e+21], "seebeck_coefficient_microvolt_per_K": {"300 K": [494, 302, 133, 45], "600 K": [602, 405, 218, 90], "900 K": [672, 475, 283, 134]}, "seebeck_coefficient_with_scattering_by_density_of_states_microvolt_per_K": {"300 K": [406, 220, 82, 8], "600 K": [522, 326, 147, 28], "900 K": [586, 388, 199, 52]}, "seebeck_coefficient_by_axis_microvolt_per_K": {"a": {"300 K": [486, 294, 130, 45], "600 K": [598, 402, 216, 90], "900 K": [670, 472, 282, 133]}, "c": {"300 K": [519, 322, 140, 43], "600 K": [612, 414, 224, 91], "900 K": [678, 480, 287, 136]}}, "conductivity_over_relaxation_time_1e18_per_ohm_m_s": {"300 K": [0.038, 0.38, 3.6, 26], "600 K": [0.034, 0.33, 3.2, 25], "900 K": [0.03, 0.3, 2.9, 24]}, "conductivity_over_relaxation_time_by_axis_1e18_per_ohm_m_s": {"a": {"300 K": [0.043, 0.42, 3.8, 27], "600 K": [0.036, 0.36, 3.4, 27], "900 K": [0.031, 0.31, 3.0, 25]}, "c": {"300 K": [0.029, 0.29, 3.0, 23], "600 K": [0.028, 0.28, 2.8, 23], "900 K": [0.026, 0.26, 2.5, 22]}}, "fermi_level_below_the_valence_band_top_eV": {"300 K": [-0.08, -0.01, 0.07, 0.27], "600 K": [-0.22, -0.1, 0.03, 0.26], "900 K": [-0.4, -0.22, -0.03, 0.23]}, "conductivity_mass_in_electron_masses": {"300 K": [0.73, 0.74, 0.79, 1.1], "600 K": [0.84, 0.84, 0.88, 1.1], "900 K": [0.95, 0.95, 0.98, 1.2]}, "seebeck_mass_in_electron_masses": {"300 K": [1.0, 1.0, 1.1, 1.5], "600 K": [1.2, 1.2, 1.2, 1.6], "900 K": [1.3, 1.3, 1.4, 1.7]}, "highest_power_factor_over_relaxation_time_1e10_W_per_m_K2_s": {"300 K": 6.3, "600 K": 21, "900 K": 43}, "doping_at_that_power_factor_per_cm3": {"300 K": 1e+20, "600 K": 1e+21, "900 K": 1e+21}, "seebeck_coefficient_at_that_power_factor_microvolt_per_K": {"300 K": 129, "600 K": 90, "900 K": 134}, "with_a_coefficient_of_at_least_100_microvolt_per_K": {"highest_power_factor_over_relaxation_time_1e10_W_per_m_K2_s": {"600 K": 20}, "doping_at_that_power_factor_per_cm3": {"600 K": 7e+20}, "seebeck_coefficient_at_that_power_factor_microvolt_per_K": {"600 K": 101}}, "gap_of_these_bands_eV": 3.11}, "structure": {"cell": {"a": 4.337, "c": 6.133}, "sites": [["Sr", "1a", 0, 0, 0], ["Sr", "1d", 0.5, 0.5, 0.5], ["Se", "1b", 0, 0, 0.5], ["S", "1c", 0.5, 0.5, 0]], "relaxed_in": "r²SCAN+rVV10", "starting_structure": "a calculated one from the Open Quantum Materials Database"}, "ground_state": {"method": "r²SCAN+rVV10", "program": "dft", "energy_above_hull_meV_per_atom": 14, "magnetic_order": "none"}, "notes_on_the_results": {"notes": ["The bands are r²SCAN's, corrected by a fit to HSE06's own levels at 60 k-points. Near the edges the fit misses a point that is left out of it by about 1 meV, on average.", "The bands have a gap of 3.11 eV, against a gap of 2.65 eV in r²SCAN with spin–orbit coupling.", "Within 0.3 eV of their top, the valence bands have maxima at Γ (one valley) and at Γ (one valley, 0.03 eV lower).", "The highest power factor is sought among the dopings of 10¹⁷ to 10²¹ per cm³ that give the coefficient the carriers' own sign, and leave the Fermi level within 0.5 eV of the gap. At 600 and 900 K it is still rising at one of those limits. At 600 K its coefficient is under 100 μV/K in size, so the carriers' own conduction of heat would leave a poor thermoelectric.", "The remaining notes are on the crystal's structure and ground state.", "Another structure of this formula, one from the Materials Project in space group R-3m, lies 8 meV per atom below the crystal."]}, "run_times": {"this_property": ["r²SCAN single point, 2 runs (4 atoms): 5 s (72 k-points) and 8 s (360 k-points) on 4 vCPUs (AMD EPYC).", "r²SCAN single point with band energies, 2 runs (4 atoms, 72 k-points): 4 s (bands at 13 k-points) and 8 s (bands at 78 k-points) on 4 vCPUs (AMD EPYC).", "r²SCAN+SOC single point with band energies, 3 runs (4 atoms, 72 k-points): from 20 s (bands at 48 k-points) to 27 s (bands at 64 k-points) on 4 vCPUs (Intel Xeon), summing to 67 s.", "r²SCAN+SOC single point with band energies (4 atoms, 72 k-points, bands at 82 k-points): 10 s on 16 vCPUs (Intel Xeon).", "Gaussian-process model of a hybrid's correction to the bands, 3 runs: 1 to 2 s each on 4 vCPUs (AMD EPYC), summing to 4 s.", "HSE06+SOC single point with band energies, 2 runs (4 atoms, 75 k-points, light settings): 22 s (bands at 20 k-points) and 24 s (bands at 28 k-points) on 16 vCPUs.", "BoltzTraP2, band interpolation and Boltzmann transport (4 atoms, 7 bands, 162 irreducible k-points): 5 s on 4 vCPUs (AMD EPYC).", "BoltzTraP2, band interpolation and search for valleys (4 atoms, 7 bands, 162 irreducible k-points): 3 s on 4 vCPUs (AMD EPYC).", "Together these used 22 vCPU-minutes."]}}